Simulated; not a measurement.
{"formula": "Ca3GeO", "space_group": "Pm-3m", "property": "point defect", "of": {"defect": "interstitial H"}, "method": {"name": "DD-RSH-CAM supercell at one k-point, with the atoms held where r²SCAN left them after a search in PBEsol, and corrected for its size", "program": "VASP 6.6.1, with our DFT code for the band gap and the permittivities, and pydefect 0.10.1 for the correction", "known_error": "Hydrogen's levels were 0.13 eV from measured ones on average in eight semiconductors."}, "notes": ["Those differ slightly, which adds to the error of any difference between the runs, and can by itself fail a check.", "Charges from +1 to −1 were calculated, in a supercell of 50 atoms whose images lie 10.5 Å apart. There, at one mean-value k-point, away from Γ, VASP relaxed twelve defect structures with PBEsol, and then, with r²SCAN, the best at each charge that the defect held. A relaxation stops, often at its first step in the second functional, once it is predicted to gain under 4 meV more in the first or 8 meV in the second, and that gain is counted. One that runs out of steps may have up to 50 meV left. The size correction (after Kumagai and Oba) uses a static permittivity of 31, from our DFT code's perturbation theory with r²SCAN. That functional gives this crystal a direct gap of only 0.24 eV, so the permittivity is a rough one, from a coarse k-mesh that avoids the points of high symmetry.", "Only its likeliest places were calculated, so a lower one may have been missed. Only the nearest neighbours are listed, so longer bonds may be left out.", "The remaining notes are on the crystal's structure and ground state.", "A measured crystal that otherwise matches it is reported with a distortion to a lower symmetry, which the calculated one lacks."], "caution": "Some of these results are doubtful; see the notes after them.", "structure": {"cell": {"a": 4.705}, "sites": [["Ca", "3c", 0, 0.5, 0.5], ["Ge", "1a", 0, 0, 0], ["O", "1b", 0.5, 0.5, 0.5]], "relaxed_in": "r²SCAN", "starting_structure": "a calculated one from the Materials Project"}, "values": {"host_band_gap_eV": 0.34, "stable_charges": [1, 0], "transition_levels": [{"charges": "+1/0", "above_valence_band_eV": 0.34, "below_conduction_band_eV": 0.0, "kind": "shallow donor"}]}, "ground_state": {"method": "r²SCAN", "program": "our DFT code", "energy_above_hull_meV_per_atom": 0, "magnetic_order": "none"}, "notes_on_the_results": {"notes": ["VASP then ran DD-RSH-CAM on three of the defect's structures and on the perfect cell, with the atoms held. Those are the states that were stable in r²SCAN or might become so, and the hybrid hasn't tested any other charge. The valence-band top is the perfect cell's highest level, moved by r²SCAN's step from its k-point to the true top, and the gap of 0.3 eV is DD-RSH-CAM's by our DFT code. DD-RSH-CAM's share of exact exchange falls from 100% at short range to 6% at long range, which is the inverse of the crystal's electronic permittivity, and is half way between at 0.4 Å.", "As the Fermi level rises through the gap, the defect's charge goes from +1 to 0. (+1/0) is shallow: no deeper state of its electron was found, and a hydrogen-like model with a calculated band mass of 0.17 free-electron masses binds it by under 0.01 eV. No negative state was found to be stable in the gap (though the crossing (+1/−1) lies only 0.05 eV inside the conduction band).", "Counting from the valence-band top, the study from r²SCAN's energies, in HSE06's gap of 0.5 eV, has (+1/−1) at 0.35 eV. That puts (+1/−1) 0.13 eV below HSE06's conduction-band bottom.", "At a charge of +1, it has 1 Ge at 1.69 Å.", "A shallow level's depth isn't the hybrid's own, since the model takes its mass and permittivity from the study in r²SCAN. In our tests on nine oxides of Zn, Cd or main-group metals, DD-RSH-CAM's gap was always wider than the measured one, by 0.7 eV on average. So this gap may be too wide, and levels may lie nearer one edge or both than is given.", "Another form of this crystal is 2 meV per atom lower, so this one may be unstable to a distortion that this supercell can't hold.", "The remaining notes are on the crystal's structure and ground state.", "In r²SCAN, a gap as narrow as this crystal's is often half the real one, or less."]}, "run_times": {"this_property": ["Our DFT code, r²SCAN DFPT permittivity and Born charges with their ground state (5 atoms, 500 k-points, 22×22×22 k-mesh for the density and further k-points of its own for the field's response): 45 s on 4 vCPUs (AMD EPYC).", "Our DFT code, RPA@r²SCAN dielectric matrix at one q-point with its ground state (5 atoms, 4 k-points, 935 empty bands, 150 eV screening cutoff): 5 s on 16 vCPUs (AMD EPYC).", "Our DFT code, DD-RSH-CAM single point (5 atoms, 128 k-points): 15 s on 16 vCPUs (AMD EPYC).", "Our DFT code, DD-RSH-CAM's screened stand-in single point with band energies, 4 runs (5 atoms, 128 k-points, bands at 2 k-points): 12 to 25 s each on 16 vCPUs (AMD EPYC), summing to 74 s.", "Our DFT code, r²SCAN single point (5 atoms, 5×5×5 k-mesh): 4 s on 4 vCPUs (AMD EPYC).", "Our DFT code, HSE06 single point (5 atoms, 128 k-points): 9 s on 16 vCPUs (AMD EPYC).", "Our DFT code, HSE06 single point with band energies (5 atoms, 128 k-points, bands at 2 k-points): 20 s on 16 vCPUs (AMD EPYC).", "Our DFT code, r²SCAN single point with band energies (5 atoms, 256 k-points, bands at 4 k-points): 6 s on 4 vCPUs (AMD EPYC).", "Our DFT code, r²SCAN DFPT permittivity and Born charges with their ground state (5 atoms, 5×5×5 k-mesh): 36 s on 4 vCPUs (AMD EPYC).", "Our DFT code, r²SCAN DFPT Γ-point phonons with their ground state (5 atoms, 5×5×5 k-mesh): 2.2 min on 4 vCPUs (AMD EPYC).", "pydefect, finite-size charge corrections, 14 runs: 2 s each on 4 vCPUs (AMD EPYC), summing to 28 s.", "Its runs, timed or not, include those on the perfect crystal, and the semilocal search for the defect's structures."]}}